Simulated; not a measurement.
{"formula": "Ni3RhS6", "space_group": "R3", "property": "band gap", "method": {"name": "HSE06, without phonons or spin–orbit coupling", "program": "dft", "known_error": "In our tests HSE06 and r²SCAN disagreed on which magnets are half-metals, as on Co₂MnSi and Co₂FeSi, and we have no test of one spin's gap against measurement."}, "notes": ["HSE06 exaggerates a metal's splitting of the spins, and can make a half-metal of one that really has no such gap, or no moments.", "The calculation keeps the crystal's symmetry, so it could miss a gap that needs orbitals or charges to order, or atoms to pair.", "The remaining notes are on the crystal's structure and ground state.", "Without a U, r²SCAN can turn an insulating sulfide or selenide with moments into a metal, as r²SCAN did GaV₄S₈ in our tests, though most such metals had no gap in HSE06 either.", "r²SCAN can give a metal moments that are too large, or that the real one lacks, and can choose the wrong order."], "caution": "The crystal's structure or ground state is in some doubt; see the notes after the results.", "structure": {"cell": {"a": 5.859, "c": 15.548}, "sites": [["Ni", "3a", 0, 0, 0], ["Ni", "3a", 0, 0, 0.198], ["Ni", "3a", 0, 0, 0.5], ["Rh", "3a", 0, 0, 0.6977], ["S", "9b", 0.0043, 0.6962, 0.5972], ["S", "9b", 0.0062, 0.3049, 0.0992]], "relaxed_in": "r²SCAN", "starting_structure": "a calculated one from the Alexandria database"}, "values": {"band_gap_eV": 0.0, "gap_of_one_spin_eV": 1.51}, "ground_state": {"method": "r²SCAN", "program": "dft", "energy_above_hull_meV_per_atom": 76, "band_gap_eV": 0.0, "magnetic_order": "ferromagnetic", "kind_of_order_is_decided_in_this_method": false}, "notes_on_the_results": {"notes": ["The valence and conduction bands overlap, by at least 0.46 eV.", "It is a half-metal in HSE06: the minority spin has a gap of 1.51 eV, with the Fermi level about 0.2 eV above the gap's lower edge.", "In r²SCAN it isn't a half-metal.", "The remaining notes are on the crystal's structure and ground state.", "The magnetic order is undecided, since the lowest states are too close to rank with confidence.", "The Ni ions lie on a symmetry axis and, by a rough count from the net moment, may have their d level partly filled. Uniform strains that split it led to no clearly lower state, but no run started from a Jahn–Teller distortion that alternates from ion to ion. So r²SCAN could have missed a gap that needs such a distortion, or an order of the orbitals or charges."]}, "run_times": {"this_property": ["HSE06 single point with band energies, 2 runs (10 atoms, 100 k-points, bands at 9 k-points, spin-polarised): 76 s to 1.7 min each on 16 vCPUs (AMD EPYC).", "PBEsol+U single point, 6 runs (10 atoms, 16 k-points, spin-polarised): 7 to 12 s each on 4 vCPUs (AMD EPYC), summing to 59 s.", "PBEsol+U search for the lowest filling of the orbitals (10 atoms, 16 k-points, spin-polarised, light settings): 85 s on 4 vCPUs (AMD EPYC).", "Together these used 57 vCPU-minutes."]}}